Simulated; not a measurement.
{"formula": "YFe2Al2B", "space_group": "P4/mmm", "property": "electric field gradients and quadrupole couplings", "method": {"name": "r²SCAN", "program": "dft", "known_error": "In our tests on 74 crystals, none a known magnet or with a U, 83 quadrupole couplings lay typically 10% from the measured ones, but small ones can be far off, and in four salts with nearly degenerate d orbitals Fe's Mössbauer splittings were mostly 1.6 to 3 times too large."}, "notes": ["The gradients are for atoms at rest. Vzz is the tensor's principal value of largest size. A coupling is the size of eQVzz/h, for the isotope's tabulated quadrupole moment Q (Stone, IAEA, INDC(NDS)-0833, 2021).", "The gradients are those of the magnetic state, whose order, uneven filling of the orbitals or slight distortion can give a site a gradient or an asymmetry that the structure's symmetry forbids. Where it makes a site's atoms differ, the largest is given. An NQR line leaves out the hyperfine field of that order, which would split it.", "The remaining notes are on the crystal's structure and ground state.", "r²SCAN puts the magnetic metals Cr, Fe and Co too low in energy beside many of their compounds, so one that has been made can seem unstable, most of all where that element is among its competing phases.", "r²SCAN can give a metal moments that are too large, or that the real one lacks, and can choose the wrong order."], "caution": "Some of these results are doubtful; see the notes after them.", "values": {"sites": {"Y": {"Vzz_1e21_V_per_m2": -3.58, "asymmetry": 0.14}, "Fe": {"Vzz_1e21_V_per_m2": -4.14, "asymmetry": 0.68}, "Al": {"Vzz_1e21_V_per_m2": -0.77, "asymmetry": 0.02, "Vzz_axis": "along c (towards a neighbouring Al)", "isotope": "27Al", "quadrupole_coupling_size_MHz": 2.74, "highest_NQR_line_MHz": 0.823}, "B": {"Vzz_1e21_V_per_m2": 1.3, "asymmetry": 0.04, "isotope": "11B", "quadrupole_coupling_size_MHz": 1.27, "highest_NQR_line_MHz": 0.636}}}, "structure": {"cell": {"a": 4.001, "c": 5.499}, "sites": [["Y", "1a", 0, 0, 0], ["Fe", "2e", 0, 0.5, 0.5], ["Al", "2h", 0.5, 0.5, 0.2397], ["B", "1b", 0, 0, 0.5]], "relaxed_in": "r²SCAN", "starting_structure": "a calculated one, made by putting other elements into a structure from the Materials Project or the Crystallography Open Database and relaxing it with the learned potential PET-OMat"}, "ground_state": {"method": "r²SCAN", "program": "dft", "energy_above_hull_meV_per_atom": 79, "magnetic_order": "antiferromagnetic"}, "notes_on_the_results": {"notes": ["By Löwdin's projections, Al's p orbital along the axis of Vzz holds 0.80 electrons, and the two across it 0.80 each on average. These counts move charge from anions to cations, so they compare only between sites with like neighbours, and to about 0.03 electron. In our tests an imbalance of under 0.2 electron followed the gradient poorly.", "At Y, Fe and B, a coarser mesh of k-points may change the gradient by up to a quarter, or by 0.04 × 10²¹ V/m² where it is small.", "The remaining notes are on the crystal's structure and ground state.", "In its magnetic order, a distortion strains the crystal by up to 1.0%, which is averaged out in the structure that is given."]}, "run_times": {"this_property": ["r²SCAN single point with electric field gradients, 2 runs (12 atoms, spin-polarised): 31 s (504 k-points) and 63 s (1,024 k-points) on 16 vCPUs (AMD EPYC).", "r²SCAN single point (12 atoms, 504 k-points, spin-polarised): 34 s on 16 vCPUs (AMD EPYC).", "Together these used 34 vCPU-minutes."]}}